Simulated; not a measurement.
{"formula": "SrC2", "space_group": "C2/c", "property": "Seebeck coefficient against doping and temperature", "of": {"carriers": "electrons"}, "method": {"name": "Boltzmann equation at a constant relaxation time, on HSE06's bands with spin–orbit coupling, as our own script fitted them to its levels and r²SCAN's", "program": "The DFT code and BoltzTraP2 26.3.1"}, "notes": ["BoltzTraP2 interpolated the bands from 384 k-points that symmetry leaves distinct, and misses further points near the edges by about 1 meV.", "Each mass is that of one parabolic band with as many electrons and the same conductivity or Seebeck coefficient.", "The values without an axis are for grains of all orientations side by side. In so low a symmetry the axes are the conductivity's principal ones, which are found anew at each doping and temperature.", "While one sign of carrier conducts, the coefficient depends on how the relaxation time changes with energy, and not on its length. The second set of values has scattering in proportion to the density of states, which in doped crystals missed measurements by more, nearly always falling short, and sometimes had the wrong sign.", "The highest power factor is sought among the dopings of 10¹⁷ to 10²¹ per cm³ that give the coefficient the carriers' own sign, and leave the Fermi level within 0.5 eV of the gap.", "Doping only moves the Fermi level in the static crystal's bands, which is crude at 10²¹ per cm³. Phonon drag and polarons are left out, and whether the crystal can be so doped or so heated isn't calculated.", "The remaining notes are on the crystal's structure and ground state.", "The gap in r²SCAN is typically 20 to 30% too narrow, by our tests."], "caution": "Some of these results are doubtful; see the notes after them.", "structure": {"cell": {"a": 7.04, "b": 4.457, "c": 7.718, "beta": 107.35}, "sites": [["Sr", "4e", 0, 0.1796, 0.25], ["C", "8f", 0.2221, 0.3543, 0.9439]], "relaxed_in": "r²SCAN", "starting_structure": "a calculated one from the Materials Project"}, "values": {"net_doping_per_cm3": [1e+18, 1e+19, 1e+20, 1e+21], "seebeck_coefficient_microvolt_per_K": {"300 K": [-425, -232, -79, null], "600 K": [-514, -318, -139, null], "900 K": [-567, -370, -183, null]}, "seebeck_coefficient_with_scattering_by_density_of_states_microvolt_per_K": {"300 K": [-378, -190, -54, null], "600 K": [-468, -273, -103, null], "900 K": [-520, -323, -141, null]}, "seebeck_coefficient_by_axis_microvolt_per_K": {"best conducting": {"300 K": [-425, -232, -79, null], "600 K": [-514, -318, -139, null], "900 K": [-568, -370, -183, null]}, "second": {"300 K": [-425, -232, -79, null], "600 K": [-514, -318, -139, null], "900 K": [-567, -370, -183, null]}, "third": {"300 K": [-424, -232, -78, null], "600 K": [-513, -317, -138, null], "900 K": [-566, -369, -182, null]}}, "conductivity_over_relaxation_time_1e18_per_ohm_m_s": {"300 K": [0.057, 0.57, 5.6, null], "600 K": [0.056, 0.56, 5.5, null], "900 K": [0.055, 0.55, 5.5, null]}, "conductivity_over_relaxation_time_by_axis_1e18_per_ohm_m_s": {"best conducting": {"300 K": [0.077, 0.77, 7.6, null], "600 K": [0.076, 0.76, 7.5, null], "900 K": [0.075, 0.75, 7.4, null]}, "second": {"300 K": [0.075, 0.75, 7.3, null], "600 K": [0.074, 0.74, 7.3, null], "900 K": [0.073, 0.72, 7.2, null]}, "third": {"300 K": [0.019, 0.19, 1.9, null], "600 K": [0.019, 0.19, 1.8, null], "900 K": [0.018, 0.18, 1.8, null]}}, "fermi_level_above_the_conduction_band_bottom_eV": {"300 K": [-0.06, 0.0, 0.13, null], "600 K": [-0.18, -0.06, 0.11, null], "900 K": [-0.32, -0.13, 0.08, null]}, "conductivity_mass_in_electron_masses": {"300 K": [0.5, 0.5, 0.5, null], "600 K": [0.5, 0.5, 0.51, null], "900 K": [0.51, 0.51, 0.52, null]}, "seebeck_mass_in_electron_masses": {"300 K": [0.59, 0.59, 0.59, null], "600 K": [0.59, 0.59, 0.59, null], "900 K": [0.59, 0.59, 0.59, null]}, "highest_power_factor_over_relaxation_time_1e10_W_per_m_K2_s": {"300 K": 3.8, "600 K": 11, "900 K": 20}, "doping_at_that_power_factor_per_cm3": {"300 K": 4e+19, "600 K": 1e+20, "900 K": 2e+20}, "seebeck_coefficient_at_that_power_factor_microvolt_per_K": {"300 K": -130, "600 K": -131, "900 K": -132}, "gap_of_these_bands_eV": 3.48}, "ground_state": {"method": "r²SCAN", "program": "dft", "energy_above_hull_meV_per_atom": 7, "magnetic_order": "none"}, "notes_on_the_results": {"notes": ["The bands are r²SCAN's, corrected by a fit to HSE06's own levels at 86 k-points. Near the edges the fit misses a point that is left out of it by about 11 meV, on average.", "The bands have a gap of 3.48 eV, against a gap of 2.53 eV in r²SCAN with spin–orbit coupling.", "Within 0.3 eV of their bottom, the conduction bands have minima at the zone-boundary point k = (1, 0, 0) (one valley). Here k is in the reciprocal axes of the conventional cell. Near the valence band's top the fit misses one of HSE06's own levels by 81 meV. Valleys with a barrier of under 15 meV between them count as one.", "A null Seebeck coefficient at one doping is where the Fermi level would lie over 0.5 eV beyond the gap, which wasn't calculated."], "on_the_method": {"known_error": "In our only tests with gaps over 1 eV in r²SCAN, on three oxides and TiCoSb, whose gaps reach 2.2 eV, it fell short of all 14 measured coefficients, typically by a third."}}, "run_times": {"this_property": ["r²SCAN+SOC single point with band energies, 3 runs (6 atoms, 72 k-points): from 8 s (bands at 87 k-points) to 16 s (bands at 246 k-points) on 16 vCPUs (AMD EPYC), summing to 34 s.", "r²SCAN+SOC single point with band energies, 2 runs (6 atoms, 72 k-points): 10 s (bands at 7 k-points) and 12 s (bands at 18 k-points) on 4 vCPUs (AMD EPYC).", "Gaussian-process model of a hybrid's correction to the bands, 4 runs: 2 s each on 4 vCPUs (AMD EPYC), summing to 8 s.", "HSE06+SOC single point with band energies, 3 runs (6 atoms, 50 k-points, light settings): from 31 s to 39 s (both of those: bands at 20 k-points) on 16 vCPUs (AMD EPYC), summing to 1.8 min.", "BoltzTraP2, band interpolation and Boltzmann transport (6 atoms, 6 bands, 384 irreducible k-points): 9 s on 4 vCPUs (AMD EPYC).", "BoltzTraP2, band interpolation and search for valleys (6 atoms, 6 bands, 384 irreducible k-points): 6 s on 4 vCPUs (AMD EPYC).", "Together these used 41 vCPU-minutes."]}}